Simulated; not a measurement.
{"formula": "LaYBiTe", "space_group": "R3m", "property": "plasma frequency and Fermi velocity", "method": {"name": "r²SCAN+rVV10", "program": "The DFT code and BoltzTraP2 26.3.1", "known_error": "In our tests on 28 metals, its plasma frequencies missed the measured ones by 13% in the median and were mostly too high, most of all in the magnets Fe and FeSn, at 1.7 and 2.6 times the measured."}, "notes": ["BoltzTraP2 interpolated the bands from 396 irreducible k-points. The sums over the Fermi surface are at 300 K, without spin–orbit coupling. The plasma frequency is Drude's, unscreened. All electrons are taken to have one mean free path λ, which isn't calculated. Correlations that make electrons heavier are left out."], "values": {"plasma_frequency_eV": 3.95, "rms_fermi_velocity_1e5_m_per_s": 6.79, "resistivity_times_mean_free_path_1e-16_ohm_m2": 22.0, "lowest_plasma_frequency_eV": 3.8, "highest_plasma_frequency_eV": 4.23, "resistivity_times_mean_free_path_along_best_axis_1e-16_ohm_m2": 19.3, "resistivity_times_mean_free_path_along_worst_axis_1e-16_ohm_m2": 23.7}, "structure": {"cell": {"a": 4.515, "c": 22.08}, "sites": [["La", "3a", 0, 0, 0], ["Y", "3a", 0, 0, 0.5017], ["Bi", "3a", 0, 0, 0.2461], ["Te", "3a", 0, 0, 0.756]], "relaxed_in": "r²SCAN+rVV10", "starting_structure": "a calculated one from the Alexandria database"}, "ground_state": {"method": "r²SCAN+rVV10", "program": "dft", "energy_above_hull_meV_per_atom": 16, "magnetic_order": "none"}, "notes_on_the_results": {"notes": ["The plasma frequency is 3.80 eV in the ab plane and 4.23 along c, with a root mean square of 3.95. On their own k-mesh, these sums have 0.42 states per eV and atom at the Fermi level.", "The resistivity times λ is 23.7 × 10⁻¹⁶ Ω m² in the ab plane and 19.3 along c, with a harmonic mean of 22.0."]}, "run_times": {"this_property": ["r²SCAN+rVV10 single point with band energies, 2 runs (4 atoms, 392 k-points): 14 s (bands at 58 k-points) and 20 s (bands at 169 k-points) on 4 vCPUs (AMD EPYC).", "r²SCAN+rVV10 single point with band energies, 3 runs (4 atoms, 392 k-points): from 10 s (bands at 396 k-points) to 11 s (bands at 320 k-points) on 16 vCPUs (AMD EPYC), summing to 32 s.", "BoltzTraP2, band interpolation and Boltzmann transport, 3 runs (4 atoms, 3 bands): from 4 s (58 irreducible k-points) to 6 s (396 irreducible k-points) on 4 vCPUs (AMD EPYC), summing to 15 s.", "Together these used 12 vCPU-minutes."]}}